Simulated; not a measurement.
{"formula": "Bi2FeO6", "space_group": "P321", "property": "band gap", "method": {"name": "HSE06, without phonons or spin–orbit coupling", "program": "dft", "known_error": "In our tests HSE06 left no gap in two magnets that are measured to have one of about 1 eV or more."}, "notes": ["The calculation keeps the crystal's symmetry, so it could miss a gap that needs orbitals or charges to order, or atoms to pair.", "The remaining notes are on the crystal's structure and ground state.", "r²SCAN+U can choose the wrong magnetic order, or give one to a crystal that really has none."], "caution": "The crystal's structure or ground state is in some doubt; see the notes after the results.", "structure": {"cell": {"a": 9.051, "c": 4.916}, "sites": [["Bi", "3e", 0.3702, 0, 0], ["Bi", "3f", 0.7042, 0, 0.5], ["Fe", "1a", 0, 0, 0], ["Fe", "2d", "1/3", "2/3", 0.4981], ["O", "6g", 0.0905, 0.2102, 0.2288], ["O", "6g", 0.1237, 0.5904, 0.2757], ["O", "6g", 0.2256, 0.4521, 0.724]], "relaxed_in": "r²SCAN+U (U = 2.5 eV on Fe)", "starting_structure": "a calculated one from the Alexandria database"}, "values": {"band_gap_eV": 0.0, "sizes_of_the_largest_moments_within_atomic_spheres_μB": {"Fe": 4.02}}, "ground_state": {"method": "r²SCAN+U", "program": "dft", "energy_above_hull_meV_per_atom": 42, "band_gap_eV": 0.0, "band_gap_with_spin_orbit_eV": 0.0, "magnetic_order": "ferromagnetic"}, "notes_on_the_results": {"notes": ["It isn't counted as a half-metal in HSE06: the minority spin has a gap of 0.54 eV, but the Fermi level lies at or beyond its lower edge.", "The remaining notes are on the crystal's structure and ground state.", "The crystal comes out as a metal with its U, which suits insulators: a U favours moments, and an order of charges or orbitals that would open a gap can be missed."]}, "run_times": {"this_property": ["HSE06 single point with band energies (27 atoms, 45 k-points, bands at 4 k-points, spin-polarised): 8.5 min on 16 vCPUs (AMD EPYC).", "HSE06 single point with band energies (27 atoms, 45 k-points, bands at 4 k-points, spin-polarised): 4.7 min on 32 vCPUs (AMD EPYC).", "PBEsol+U single point, 2 runs (27 atoms, 9 k-points, spin-polarised): 14 to 20 s each on 4 vCPUs.", "PBEsol+U search for the lowest filling of the orbitals (27 atoms, 9 k-points, spin-polarised, light settings): 27 s on 4 vCPUs (AMD EPYC).", "Together these used 4.8 vCPU-hours."]}}